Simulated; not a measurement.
{"formula": "MgZnO2", "space_group": "I-42d", "property": "dielectric response", "method": {"name": "r²SCAN perturbation theory, at 0 K", "program": "dft", "known_error": "In our tests against measurements, in r²SCAN, electronic permittivities of main-group and closed-shell compounds were typically 4% too high (65 crystals), and static ones under 20 were 4% off (85, mostly measured at room temperature)."}, "notes": ["The indices and the reflectance, at normal incidence, hold well below the gap and above the vibrations, and the polarisability is by Clausius and Mossotti's relation. A single permittivity is a mean over directions, and the single index and the reflectance follow from the mean electronic permittivity. The principal indices are listed lowest first, and the birefringence is their spread.", "Tensors have x along a and y in the plane of a and b, and a Born tensor is that of the atom at its site's listed position, with a row for each direction of the field.", "The listed frequencies are harmonic, at Γ and transverse, with each degenerate set given once. Stability away from Γ wasn't calculated.", "The static permittivity is for a cell that keeps its shape, so it leaves out any part from a piezoelectric strain.", "The remaining notes are on the crystal's structure and ground state.", "The gap in r²SCAN is typically 20 to 30% too narrow, by our tests."], "caution": "The crystal's structure or ground state is in some doubt; see the notes after the results.", "structure": {"cell": {"a": 4.541, "c": 9.161}, "sites": [["Mg", "4a", 0, 0, 0], ["Zn", "4b", 0, 0, 0.5], ["O", "8d", 0.2472, 0.25, 0.125]], "relaxed_in": "r²SCAN", "starting_structure": "a calculated one from the Alexandria database"}, "values": {"static_permittivity": 6.97, "electronic_permittivity": 3.43, "ionic_permittivity": 3.55, "refractive_index": 1.85, "principal_refractive_indices": [1.847, 1.847, 1.859], "birefringence": 0.012, "reflectance_below_the_gap": 0.089, "electronic_polarisability_Å3_per_formula_unit": 5.04, "static_permittivity_tensor": [[6.92, 0, 0], [0, 6.92, 0], [0, 0, 7.08]], "electronic_permittivity_tensor": [[3.41, 0, 0], [0, 3.41, 0], [0, 0, 3.46]], "born_charges_e": [{"site": "Mg", "mean": 1.88, "tensor": [[1.92, 0.1, 0], [-0.1, 1.92, 0], [0, 0, 1.81]]}, {"site": "Zn", "mean": 1.98, "tensor": [[1.94, -0.13, 0], [0.13, 1.94, 0], [0, 0, 2.08]]}, {"site": "O", "mean": -1.93, "tensor": [[-1.93, 0, 0], [0, -1.93, 0.23], [0, 0.22, -1.95]]}], "infrared_active_frequencies_cm-1": [155, 208, 250, 333, 441, 445, 495, 538, 553], "permittivity_that_each_adds": [0.02, 0.13, 0.16, 0.14, 1.23, 0.91, 0.56, 0.23, 0.16], "other_optical_frequencies_cm-1": [187, 405, 506, 511, 537, 547], "highest_polar_longitudinal_frequency_cm-1": 661}, "ground_state": {"method": "r²SCAN", "program": "dft", "energy_above_hull_meV_per_atom": 69, "magnetic_order": "none"}, "notes_on_the_results": {"notes": ["Of the 3.55 that the ions add to the mean permittivity, 1.23 comes from the vibration at 441 cm⁻¹ (kinetic energy 82% O and 10% Mg), 0.91 from that at 445 cm⁻¹ (80% O and 12% Mg) and 0.56 from that at 495 cm⁻¹ (67% O and 30% Mg). The lowest vibration that adds 0.1 or more is at 208 cm⁻¹ (41% Mg, 39% Zn and 21% O), and adds 0.13. The polar vibrations' mean frequency, weighted by what each adds and taken over inverse squares, is 406 cm⁻¹.", "The lowest optical vibration's kinetic energy is 85% Zn, and the highest one's 73% O and 27% Mg.", "The remaining notes are on the crystal's structure and ground state.", "Another structure of this formula, one from the Materials Project in space group R-3m, lies 19 meV per atom below the crystal."]}, "run_times": {"this_property": ["r²SCAN DFPT Γ-point phonons, permittivity and Born charges with their ground state (8 atoms, 147 k-points, further k-points of its own for the field's response): 16 s on 16 vCPUs (AMD EPYC)."]}}